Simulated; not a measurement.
{"formula": "Hf2Co2Sn", "space_group": "Cmmm", "property": "altermagnetism and spin splitting", "method": {"name": "r²SCAN", "program": "dft", "known_error": "Its classing of a given order agreed with a second analysis for all 137 antiferromagnets in our tests, so it is as sure as the calculated order and structure."}, "notes": ["In the calculated order, spins are opposed in all of the Co–Co pairs at 2.58 Å and in none at 3.20 Å. The real crystal's pattern can be another.", "The values leave out spin–orbit coupling.", "The remaining notes are on the crystal's structure and ground state.", "r²SCAN puts the magnetic metals Cr, Fe and Co too low in energy beside many of their compounds, so one that has been made can seem unstable, most of all where that element is among its competing phases.", "r²SCAN can give a metal moments that are too large, or that the real one lacks, and can choose the wrong order."], "values": {"is_altermagnet": false, "largest_spin_moment_within_a_sphere_μB": 0.96}, "structure": {"cell": {"a": 4.063, "b": 13.343, "c": 3.202}, "sites": [["Hf", "4i", 0, 0.1499, 0], ["Co", "4j", 0, 0.3096, 0.5], ["Sn", "2c", 0.5, 0, 0.5]], "relaxed_in": "r²SCAN", "starting_structure": "a calculated one from the Alexandria database"}, "ground_state": {"method": "r²SCAN", "program": "dft", "energy_above_hull_meV_per_atom": 65, "magnetic_order": "antiferromagnetic"}, "notes_on_the_results": {"notes": ["It isn't an altermagnet, since a translation takes one spin's atoms to the other's, which makes the two spins' bands the same at every k-point. None of the orders that were searched is one.", "The remaining notes are on the crystal's structure and ground state.", "Another structure of this formula, one built by analogy in space group P4/mbm, lies 31 meV per atom below the crystal."]}}